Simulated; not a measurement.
{"material": "amorphous La₀.₅Y₀.₅O₀.₉₁N₀.₃₉ on GaN", "family": "amorphous insulators on GaN and silicon carbide", "design": {"channel": "GaN", "host": "La", "guest": "Y", "share": 0.5, "nitrogen": 0.3}, "what": "one cell of amorphous La₀.₅Y₀.₅O₀.₉₁N₀.₃₉", "formula": "La21Y21N16O39", "method": "Quenched from the melt with the learned potential PET-MAD, which also gave the vibrations, and relaxed with its cell in r²SCAN (our DFT code). The gap with vibrations is from one snapshot, so its difference from the gap at rest is noisy. A gap is at Γ. It passes over one filled level for every 20 anions, and up to as many empty ones that are spread over fewer than ten atoms. The optical permittivity is from r²SCAN in VASP.", "check_against_measurements": {"summary": "Barriers for holes were compared with 18 photoemission values from three groups, mostly of simple oxides on GaN. A change of insulator within one group's values was 0.63 eV off, against 1.03 eV for predicting no change, but among the metal oxides alone it was hardly better than predicting no change. Barriers for electrons failed the same check (1.6 eV off, no better than no change), and oxynitrides, the interface's own dipole and the other properties are unchecked.", "properties": {"barrier for holes": {"bar": "missed, with an error in a change of 0.63 eV, where 0.5 was allowed and predicting no change gives 1.03", "least_change_taken_as_resolved": "0.65 eV"}}, "failed": {"barrier for electrons": "an error in a change of 1.63 eV, against a bar of 0.50 and 1.60 for predicting no change"}}, "known_limit": "Against 12 measured cases on GaN and SiC, ten of this method's conduction edges were within about 0.8 eV, as often high as low. MgO's was about 3 eV too low, and that of an oxide of Al and Ti 1.5 eV too high. So a change in the barrier for electrons between insulators was no better than predicting none.", "caveats": ["By our own rule, a cell is partly crystallised if its cations' strongest Bragg peak is over half a perfect crystal's. Glassy ones have 0.15 to 0.4 of it, and some lie between.", "The hybrid's gaps of these glasses can miss those of real films by about 2 eV either way. Silica's is 9.9 eV against a measured 8.9 (Afanas'ev and Stesmans, 2000), and MgO's barriers on GaN are 2.3 eV for holes and 0.1 for electrons, against a measured 1.2 and 2.8 (Supardan and colleagues, 2019)."], "quench_ps": 13.8, "partly_crystallised": false, "density_g_cm3": 5.552, "optical_permittivity_zz": 4.858, "gap_ev": {"r2scan": 2.164, "hse06": 2.901, "dielectric_dependent_pbe0": 3.304, "dielectric_dependent_pbe0_with_vibrations": 3.039}, "cations": {"La": {"anions_around": 6.048, "median_bond_angstrom": 2.473}, "Y": {"anions_around": 5.381, "median_bond_angstrom": 2.311}}, "largest_force_left_ev_angstrom": 0.026, "structure_from_learned_potential": {"lattice_angstrom": [[11.992, 0.0, 0.0], [0.0, 11.992, 0.0], [0.0, 0.0, 11.992]], "sites_fractional": [["La", 0.1304, 0.4645, 0.0854], ["O", 0.4071, 0.9892, 0.4879], ["La", 0.1254, 0.4781, 0.7825], ["O", 0.5876, 0.8441, 0.164], ["O", 0.0303, 0.0977, 0.2035], ["O", 0.4754, 0.3257, 0.2161], ["La", 0.8356, 0.7094, 0.7923], ["La", 0.7232, 0.666, 0.535], ["La", 0.8043, 0.5148, 0.0236], ["La", 0.2185, 0.7163, 0.2574], ["La", 0.5041, 0.6717, 0.0929], ["Y", 0.7739, 0.2043, 0.4796], ["Y", 0.5889, 0.1693, 0.6907], ["O", 0.7823, 0.3795, 0.8866], ["O", 0.8581, 0.8364, 0.433], ["O", 0.4912, 0.095, 0.2864], ["Y", 0.8291, 0.9528, 0.5874], ["O", 0.8432, 0.7063, 0.9765], ["La", 0.9, 0.2292, 0.1122], ["O", 0.563, 0.3264, 0.7913], ["O", 0.9398, 0.4215, 0.1475], ["N", 0.4849, 0.5938, 0.2853], ["O", 0.258, 0.1291, 0.2627], ["O", 0.0144, 0.3413, 0.6827], ["Y", 0.2448, 0.7135, 0.9499], ["N", 0.0907, 0.5965, 0.9449], ["La", 0.227, 0.9697, 0.4158], ["Y", 0.4861, 0.9176, 0.3053], ["O", 0.9159, 0.0759, 0.4677], ["Y", 0.4503, 0.6427, 0.4675], ["O", 0.6818, 0.5961, 0.1431], ["N", 0.3733, 0.4314, 0.4517], ["Y", 0.5391, 0.6996, 0.7701], ["N", 0.7895, 0.1451, 0.9693], ["O", 0.6393, 0.2786, 0.386], ["La", 0.7244, 0.7503, 0.277], ["Y", 0.2629, 0.749, 0.6458], ["O", 0.4852, 0.0253, 0.7526], ["N", 0.1594, 0.4419, 0.2987], ["Y", 0.3538, 0.4596, 0.2594], ["Y", 0.1861, 0.9947, 0.1449], ["O", 0.9417, 0.8122, 0.6643], ["Y", 0.9141, 0.4361, 0.5699], ["O", 0.259, 0.3414, 0.8016], ["La", 0.987, 0.7586, 0.0807], ["N", 0.1505, 0.9052, 0.5828], ["N", 0.0133, 0.577, 0.4914], ["La", 0.8898, 0.2257, 0.8206], ["O", 0.78, 0.0917, 0.2257], ["O", 0.0266, 0.27, 0.9551], ["Y", 0.0251, 0.7683, 0.4911], ["N", 0.4363, 0.759, 0.9255], ["O", 0.032, 0.6395, 0.2127], ["N", 0.5729, 0.5657, 0.6183], ["O", 0.8264, 0.5581, 0.6744], ["N", 0.4362, 0.2213, 0.6123], ["N", 0.258, 0.6991, 0.4511], ["La", 0.3206, 0.077, 0.658], ["N", 0.6801, 0.0618, 0.5661], ["O", 0.2586, 0.3115, 0.0725], ["O", 0.6696, 0.5982, 0.8569], ["N", 0.5517, 0.1027, 0.0499], ["La", 0.6344, 0.4605, 0.2879], ["N", 0.2851, 0.069, 0.0086], ["Y", 0.5513, 0.9117, 0.5778], ["La", 0.6262, 0.2691, 0.9688], ["Y", 0.0722, 0.929, 0.7429], ["N", 0.5889, 0.7973, 0.4277], ["La", 0.4358, 0.9666, 0.9377], ["Y", 0.966, 0.5083, 0.3185], ["O", 0.0779, 0.8713, 0.3217], ["La", 0.1192, 0.2519, 0.3208], ["O", 0.1948, 0.8148, 0.8079], ["La", 0.719, 0.9858, 0.0634], ["O", 0.6857, 0.8046, 0.6873], ["La", 0.4254, 0.2321, 0.4241], ["Y", 0.6278, 0.1907, 0.2281], ["O", 0.3168, 0.8896, 0.2492], ["La", 0.0458, 0.1684, 0.5953], ["N", 0.256, 0.5589, 0.6694], ["O", 0.846, 0.87, 0.1746], ["O", 0.4372, 0.7776, 0.6379], ["O", 0.7822, 0.5663, 0.3688], ["O", 0.77, 0.3053, 0.634], ["O", 0.926, 0.0545, 0.7089], ["Y", 0.2002, 0.5228, 0.4853], ["O", 0.2035, 0.1651, 0.4891], ["O", 0.9391, 0.3228, 0.4232], ["O", 0.711, 0.3382, 0.1329], ["Y", 0.197, 0.2145, 0.9169], ["Y", 0.3773, 0.1832, 0.1344], ["La", 0.4024, 0.4116, 0.6712], ["O", 0.3009, 0.5994, 0.1121], ["Y", 0.9205, 0.9784, 0.3064], ["O", 0.1521, 0.1057, 0.7585], ["O", 0.167, 0.826, 0.0726], ["Y", 0.6854, 0.4536, 0.7384]]}, "structure_after_r2scan": {"lattice_angstrom": [[11.853, 0.058, 0.618], [0.058, 11.643, 0.164], [0.618, 0.164, 12.239]], "sites_fractional": [["La", 0.1472, 0.4587, 0.0819], ["O", 0.3984, 0.0231, 0.5235], ["La", 0.0938, 0.4787, 0.7899], ["O", 0.6029, 0.8175, 0.1062], ["O", 0.0246, 0.0816, 0.1946], ["O", 0.4913, 0.3144, 0.1961], ["La", 0.8482, 0.6935, 0.8115], ["La", 0.7718, 0.6662, 0.5314], ["La", 0.8526, 0.4729, 0.0345], ["La", 0.2081, 0.7051, 0.243], ["La", 0.5325, 0.6467, 0.0467], ["Y", 0.7779, 0.2022, 0.462], ["Y", 0.5842, 0.1809, 0.6984], ["O", 0.779, 0.3815, 0.8934], ["O", 0.8601, 0.8331, 0.4455], ["O", 0.4648, 0.0832, 0.3096], ["Y", 0.8196, 0.955, 0.5995], ["O", 0.8988, 0.8603, 0.9054], ["La", 0.9011, 0.2049, 0.1223], ["O", 0.56, 0.3198, 0.8248], ["O", 0.9749, 0.3826, 0.1749], ["N", 0.4891, 0.5944, 0.2499], ["O", 0.2367, 0.0991, 0.2623], ["O", 0.0257, 0.3312, 0.6776], ["Y", 0.2633, 0.7148, 0.9356], ["N", 0.9853, 0.5991, 0.9285], ["La", 0.2655, 0.9671, 0.4093], ["Y", 0.4977, 0.913, 0.2342], ["O", 0.9277, 0.0703, 0.4724], ["Y", 0.4449, 0.6433, 0.4259], ["O", 0.7212, 0.5878, 0.1217], ["N", 0.3776, 0.4491, 0.4384], ["Y", 0.5426, 0.7244, 0.7493], ["N", 0.7926, 0.1401, 0.9779], ["O", 0.6253, 0.2785, 0.3913], ["La", 0.7154, 0.7342, 0.2551], ["Y", 0.2593, 0.7544, 0.6385], ["O", 0.5047, 0.0346, 0.7909], ["N", 0.165, 0.478, 0.3038], ["Y", 0.3572, 0.4497, 0.2529], ["Y", 0.1787, 0.9819, 0.1449], ["O", 0.937, 0.8029, 0.6631], ["Y", 0.9122, 0.4183, 0.5785], ["O", 0.2385, 0.3936, 0.8761], ["La", 0.9821, 0.7608, 0.0542], ["N", 0.1485, 0.9278, 0.586], ["N", 0.9934, 0.5881, 0.4881], ["La", 0.8965, 0.2206, 0.8237], ["O", 0.7906, 0.1137, 0.2886], ["O", 0.0237, 0.2786, 0.9544], ["Y", 0.0393, 0.7827, 0.493], ["N", 0.4364, 0.7618, 0.9161], ["O", 0.0239, 0.6286, 0.1837], ["N", 0.5485, 0.5593, 0.6612], ["O", 0.8259, 0.5516, 0.6809], ["N", 0.411, 0.2275, 0.6538], ["N", 0.2561, 0.709, 0.4462], ["La", 0.332, 0.0323, 0.7008], ["N", 0.6739, 0.0687, 0.5611], ["O", 0.2533, 0.3152, 0.1517], ["O", 0.6611, 0.6275, 0.8662], ["N", 0.5564, 0.0709, 0.0875], ["La", 0.6353, 0.4493, 0.2801], ["N", 0.2886, 0.084, 0.0124], ["Y", 0.5567, 0.9205, 0.5305], ["La", 0.6266, 0.2592, 0.9924], ["Y", 0.0428, 0.9199, 0.7644], ["N", 0.5671, 0.8119, 0.3785], ["La", 0.4481, 0.9646, 0.9617], ["Y", 0.9684, 0.5104, 0.3224], ["O", 0.088, 0.8714, 0.3209], ["La", 0.1153, 0.256, 0.3072], ["O", 0.1886, 0.8137, 0.8043], ["La", 0.7434, 0.9549, 0.0179], ["O", 0.6814, 0.8144, 0.6418], ["La", 0.4166, 0.236, 0.4644], ["Y", 0.6229, 0.1689, 0.248], ["O", 0.3267, 0.8785, 0.2141], ["La", 0.0678, 0.1379, 0.5875], ["N", 0.2318, 0.5627, 0.671], ["O", 0.8421, 0.8776, 0.1686], ["O", 0.4264, 0.8228, 0.6459], ["O", 0.77, 0.5683, 0.3628], ["O", 0.759, 0.3094, 0.6365], ["O", 0.9127, 0.0536, 0.7136], ["Y", 0.1947, 0.5245, 0.4847], ["O", 0.2091, 0.1923, 0.4604], ["O", 0.9375, 0.3293, 0.423], ["O", 0.725, 0.3194, 0.1457], ["Y", 0.1947, 0.2097, 0.9087], ["Y", 0.3752, 0.1709, 0.1561], ["La", 0.3915, 0.4328, 0.6999], ["O", 0.2955, 0.5914, 0.0819], ["Y", 0.9169, 0.9704, 0.3159], ["O", 0.1393, 0.0989, 0.7804], ["O", 0.1662, 0.8143, 0.0623], ["Y", 0.6742, 0.459, 0.759]]}, "run_times": ["r²SCAN and HSE06 on the channel's crystal in our DFT code (4 atoms): 11 s on 16 vCPUs (Intel Xeon).", "melt, quench and vibrations of the glass with PET-MAD, 6 runs (97 atoms): 1,298 to 1,517 s each on 4 vCPUs (AMD EPYC).", "r²SCAN relaxation of the glass in our DFT code, 6 runs (97 atoms): 218 to 1,048 s each on 16 vCPUs (AMD EPYC, Intel Xeon).", "levels of the glass in our DFT code, once with HSE06 and twice with dielectric-dependent PBE0, 6 runs (97 atoms): 359 to 1,038 s each on 16 vCPUs (Intel Xeon).", "melt and quench of the insulator on the channel with PET-MAD, 10 runs (277 atoms): 1,206 to 1,757 s each on 16 vCPUs (AMD EPYC).", "r²SCAN relaxation of the stack in our DFT code, 10 runs (367 atoms): 575 to 2,028 s each on 16 vCPUs (AMD EPYC, Intel Xeon)."]}